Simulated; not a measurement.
{"formula": "Na2La2Ti3O10", "space_group": "I4/mmm", "property": "phonon spectrum", "method": {"name": "harmonic phonons by finite displacements in r²SCAN", "program": "Our DFT code for the forces and phonopy 4.13 for the interpolation, with our own scripts for the force constants and sums", "known_error": "In our tests of r²SCAN, 11 of 136 crystals with a measured structure had an imaginary mode, and in 7 crystals whose lowest mode was at 20i to 73i cm⁻¹, VASP's lay within 9 cm⁻¹ of it."}, "notes": ["The force constants are from frozen waves at 4 distinct wavevectors, on a superlattice that is at least 7 Å across.", "The LO–TO splitting is from Born charges and ε∞ found by perturbation theory in our DFT code with r²SCAN.", "The optical frequencies at Γ are without the shift of the longitudinal modes.", "The zone's boundary is listed only where a wave doubles the cell.", "The dispersion's lines are in the reciprocal axes of the conventional cell, and run from Γ up to the wave that doubles the primitive cell. A point with * is interpolated, which is least sure for the lowest branches, and can make a real mode imaginary. At ζ = 0 the longitudinal modes have their shift for that direction. On a superlattice under 10 Å across, a low mode with * can be off by half or more, as one was in our test of HfVGe.", "A negative frequency is an imaginary one.", "Wavevectors q are in the reciprocal axes of the conventional cell.", "The remaining notes are on the crystal's structure and ground state.", "The gap in r²SCAN is typically 20 to 30% too narrow, by our tests."], "caution": "Some of these results are doubtful; see the notes after them.", "structure": {"cell": {"a": 3.843, "c": 28.59}, "sites": [["Na", "4e", 0, 0, 0.2886], ["La", "4e", 0, 0, 0.4246], ["Ti", "2a", 0, 0, 0], ["Ti", "4e", 0, 0, 0.1485], ["O", "4c", 0, 0.5, 0], ["O", "4e", 0, 0, 0.0674], ["O", "4e", 0, 0, 0.2092], ["O", "8g", 0, 0.5, 0.134]], "relaxed_in": "r²SCAN", "starting_structure": "a measured one from the Crystallography Open Database"}, "values": {"has_imaginary_modes": true, "most_imaginary_frequency_cm-1": -198, "most_imaginary_at": "q = (1/2, 1/2, 0)", "highest_frequency_cm-1": 923, "optical_frequencies_at_gamma_cm-1": [51, 51, 59, 59, 62, 62, 86, 86, 115, 126, 126, 137, 137, 150, 183, 183, 190, 206, 210, 210, 216, 229, 229, 232, 232, 233, 242, 281, 281, 283, 283, 297, 297, 300, 303, 448, 482, 510, 568, 568, 570, 570, 604, 605, 605, 664, 862, 914], "highest_longitudinal_frequency_at_gamma_cm-1": 922, "frequencies_at_zone_boundary_cm-1": {"q = (1/2, 1/2, 0)": [-198, -141, -137, 25, 51, 69, 79, 83, 85, 91, 101, 104, 106, 119, 120, 139, 159, 170, 178, 181, 209, 231, 249, 259, 273, 307, 341, 345, 382, 385, 421, 424, 434, 434, 438, 444, 446, 479, 479, 491, 496, 504, 511, 511, 528, 604, 755, 755, 839, 841, 877], "q = (1/2, 0, 1/2)": [-108, 73, 79, 80, 82, 86, 94, 103, 111, 112, 123, 134, 139, 143, 161, 167, 171, 177, 211, 231, 233, 235, 236, 250, 252, 259, 288, 305, 306, 308, 335, 345, 346, 348, 376, 393, 408, 456, 485, 521, 532, 538, 542, 549, 554, 585, 715, 716, 823, 840, 841], "q = (0, 0, 1)": [27, 27, 45, 45, 55, 59, 59, 63, 63, 86, 86, 88, 126, 126, 135, 135, 184, 184, 185, 196, 202, 215, 215, 216, 220, 220, 236, 236, 240, 265, 278, 278, 286, 286, 296, 296, 300, 303, 463, 510, 514, 568, 568, 570, 570, 605, 605, 664, 703, 914, 923]}, "dispersion_cm-1": {"(ζ, 0, 0)": {"ζ = 0": [0, 0, 0, 51, 52, 59, 59, 62, 86, 86, 115, 120, 126, 137, 137, 143, 150, 183, 190, 197, 206, 210, 216, 220, 229, 229, 232, 233, 242, 254, 281, 281, 283, 297, 297, 300, 303, 448, 469, 482, 510, 568, 570, 570, 581, 604, 605, 664, 771, 862, 914], "ζ = 1/2*": [-108, 73, 79, 80, 82, 86, 93, 103, 106, 115, 124, 134, 143, 148, 152, 161, 167, 197, 199, 233, 233, 234, 236, 250, 253, 260, 288, 305, 306, 308, 335, 345, 346, 348, 376, 393, 408, 456, 485, 521, 532, 538, 542, 549, 554, 585, 715, 716, 823, 840, 841], "ζ = 1": [27, 27, 45, 45, 55, 59, 59, 63, 63, 86, 86, 88, 126, 126, 135, 135, 184, 184, 185, 196, 202, 215, 215, 216, 220, 220, 236, 236, 240, 265, 278, 278, 286, 286, 296, 296, 300, 303, 463, 510, 514, 568, 568, 570, 570, 605, 605, 664, 703, 914, 923]}, "(ζ, ζ, 0)": {"ζ = 0": [0, 0, 0, 51, 52, 59, 59, 62, 86, 86, 115, 120, 126, 137, 137, 143, 150, 183, 190, 197, 206, 210, 216, 220, 229, 229, 232, 233, 242, 254, 281, 281, 283, 297, 297, 300, 303, 448, 469, 482, 510, 568, 570, 570, 581, 604, 605, 664, 771, 862, 914], "ζ = 1/4*": [28, 58, 59, 64, 84, 86, 94, 98, 99, 100, 101, 113, 113, 147, 155, 158, 174, 185, 189, 212, 217, 217, 221, 221, 268, 293, 296, 309, 325, 329, 338, 349, 356, 364, 369, 383, 400, 449, 459, 486, 509, 538, 539, 544, 553, 598, 704, 735, 827, 837, 861], "ζ = 1/2": [-198, -141, -137, 25, 51, 69, 79, 83, 85, 91, 101, 104, 106, 119, 120, 139, 159, 170, 178, 181, 209, 231, 249, 259, 273, 307, 341, 345, 382, 385, 421, 424, 434, 434, 438, 444, 446, 479, 479, 491, 496, 504, 511, 511, 528, 604, 755, 755, 839, 841, 877]}, "(0, 0, ζ)": {"ζ = 0": [0, 0, 0, 51, 51, 59, 59, 62, 62, 86, 86, 115, 126, 126, 137, 137, 170, 183, 183, 199, 206, 210, 210, 216, 229, 229, 232, 232, 242, 264, 281, 281, 283, 283, 297, 297, 300, 303, 464, 510, 514, 568, 568, 570, 570, 605, 605, 664, 703, 914, 922], "ζ = 1/2*": [18, 18, 34, 49, 49, 59, 59, 63, 63, 86, 86, 104, 126, 126, 136, 136, 177, 183, 183, 199, 204, 211, 211, 216, 224, 224, 235, 235, 241, 265, 279, 279, 285, 285, 296, 296, 300, 303, 463, 510, 514, 568, 568, 570, 570, 605, 605, 664, 703, 914, 922], "ζ = 1": [27, 27, 45, 45, 55, 59, 59, 63, 63, 86, 86, 88, 126, 126, 135, 135, 184, 184, 185, 196, 202, 215, 215, 216, 220, 220, 236, 236, 240, 265, 278, 278, 286, 286, 296, 296, 300, 303, 463, 510, 514, 568, 568, 570, 570, 605, 605, 664, 703, 914, 923]}}, "density_of_states": {"bin_width_cm-1": 50, "percent_of_modes": [1, 13, 11, 11, 10, 8, 7, 7, 4, 4, 8, 4, 1, 1, 3, 1, 3, 2, 0], "percent_imaginary": 2.2}, "mean_frequency_cm-1": null, "zero_point_energy_meV_per_atom": null, "vibrational_entropy_J_per_K_mol_atoms": null, "isochoric_heat_capacity_J_per_K_mol_atoms": null}, "measured": ["Measured: highest zone-centre phonon 902 cm⁻¹ (powder, Raman spectroscopy)."], "ground_state": {"method": "r²SCAN", "program": "our DFT code", "energy_above_hull_meV_per_atom": 6, "magnetic_order": "none"}, "notes_on_the_results": {"notes": ["There are imaginary modes at 2 of the 4 wavevectors that were calculated. The lowest calculated mode is 198i cm⁻¹ at q = (1/2, 1/2, 0). It has 100% of its kinetic energy on O, and moves the atoms mostly perpendicular to c. O moves furthest. So the crystal would distort at 0 K, unless zero-point motion prevents it. Heat can make such a structure stable, which harmonic phonons can't show.", "The sums over the modes don't count as values, since they need every mode to be real. With every imaginary mode, which is 2.2% of all, taken as a real one of the same size, the sums over the zone give a mean frequency of 319 cm⁻¹, a zero-point energy of 59.3 meV per atom, and at 298 K an entropy of 23.7 and a heat capacity of 19.9 J/(K·mol of atoms)."]}, "run_times": {"this_property": ["Our DFT code, r²SCAN single point (17 atoms, 200 k-points): 20 s on 4 vCPUs (AMD EPYC).", "Our DFT code, r²SCAN single point, 51 runs: from 19 s (17 atoms, 200 k-points) to 53 s (34 atoms, 100 k-points) on 16 vCPUs (AMD EPYC), summing to 29 min.", "Our DFT code, r²SCAN DFPT permittivity and Born charges with their ground state (17 atoms, 81 k-points, further k-points of its own for the field's response): 17 s on 16 vCPUs (AMD EPYC).", "phonopy, phonon spectrum and thermal properties from given force constants (17 atoms): 5 s on 4 vCPUs (AMD EPYC).", "phonopy, phonon density of states from given force constants (17 atoms): 3 s on 4 vCPUs (AMD EPYC).", "phonopy, phonon dispersion from given force constants (17 atoms): 2 s on 4 vCPUs (AMD EPYC).", "Together these used 7.9 vCPU-hours."]}}